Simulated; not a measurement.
{"formula": "Ag2BeSnSe4", "space_group": "I-42m", "property": "point defect", "of": {"defect": "Be on Sn's site"}, "method": {"name": "DD-RSH-CAM supercell at one k-point, with the atoms held where r²SCAN+rVV10 left them after a search in PBEsol, and corrected for its size", "program": "VASP 6.6.1, with our DFT code for the band gap and the permittivities, and pydefect 0.10.1 for the correction"}, "notes": ["Those differ slightly, which adds to the error of any difference between the runs, and can by itself fail a check.", "VASP then ran DD-RSH-CAM on four of the defect's structures and on the perfect cell, with the atoms held. Those are the states that were stable in r²SCAN or might become so, and the hybrid hasn't tested any other charge. The valence-band top is the perfect cell's highest level, moved by r²SCAN's step from its k-point to the true top, and the gap of 0.9 eV is DD-RSH-CAM's by our DFT code. These values leave out spin–orbit coupling, which narrows the ground state's gap by 0.06 eV. DD-RSH-CAM's share of exact exchange falls from 100% at short range to 10% at long range, which is the inverse of the crystal's electronic permittivity, and is half way between at 0.4 Å.", "Each charge's spin was chosen at a k-point that splits degenerate levels, and in PBEsol unless another came close there, so a higher one may be the true one. Only the nearest neighbours are listed, so longer bonds may be left out.", "The remaining notes are on the crystal's structure and ground state.", "The ground state's two gaps alone don't show whether spin–orbit coupling has inverted the bands.", "r²SCAN+rVV10 puts Cu's and Ag's filled d levels too high, so such a compound's gap is typically 0.6 to 1.1 eV too narrow, and can close."], "caution": "Some of these results are doubtful; see the notes after them.", "structure": {"cell": {"a": 5.52, "c": 12.643}, "sites": [["Ag", "4d", 0, 0.5, 0.25], ["Be", "2a", 0, 0, 0], ["Sn", "2b", 0, 0, 0.5], ["Se", "8i", 0.2254, 0.2254, 0.1116]], "relaxed_in": "r²SCAN+rVV10", "starting_structure": "a calculated one, made by putting other elements into a structure from the Materials Project or the Crystallography Open Database and relaxing it with the learned potential PET-OMat"}, "values": {"host_band_gap_eV": 0.9, "stable_charges": [0, -1, -2], "further_charges_may_be_stable": true, "transition_levels": [{"charges": "0/-1", "above_valence_band_eV": null, "below_conduction_band_eV": null}, {"charges": "-1/-2", "above_valence_band_eV": 0.78, "below_conduction_band_eV": 0.12}]}, "ground_state": {"method": "r²SCAN+rVV10", "program": "our DFT code", "energy_above_hull_meV_per_atom": 54, "magnetic_order": "none"}, "notes_on_the_results": {"notes": ["Charges from +2 to −2 were calculated, in a supercell of 48 atoms whose images lie 10.8 Å apart. There, at one mean-value k-point, away from Γ, VASP relaxed 15 defect structures with PBEsol, and then, with r²SCAN+rVV10, the best at each charge that the defect held. A relaxation stops, often at its first step in the second functional, once it is predicted to gain under 4 meV more in the first or 8 meV in the second, and that gain is counted. One that runs out of steps may have up to 50 meV left. The size correction (after Kumagai and Oba) uses a static permittivity of 9.5 to 12.0 by axis, from our DFT code's perturbation theory with r²SCAN. That functional gives this crystal a direct gap of only 0.19 eV, so the permittivity is a rough one, from a coarse k-mesh that avoids the points of high symmetry.", "A carrier is widely spread in the hybrid. In so small a cell its exchange with itself and the size correction then make its level too deep, so that isn't settled. In our tests such acceptors came out 0.15 to 0.35 eV deeper than measured.", "A charge of +1 isn't counted, since its last carriers are probably the band's own, which only so small a cell holds near the defect.", "As the Fermi level rises through the gap, the defect's charge seems to go from +1 to 0, then −1, then −2. (+1/0) isn't settled, and came out 0.14 eV above the valence-band top and 0.76 eV below the conduction-band bottom. (0/−1) isn't settled, and came out 0.41 eV above the valence-band top and 0.49 eV below the conduction-band bottom. (−1/−2) lies 0.78 eV above the valence-band top and 0.12 eV below the conduction-band bottom.", "Counting from the valence-band top, the study from r²SCAN+rVV10's energies, in HSE06's gap of 0.7 eV, has (0/−1) at 0.15 eV. That puts (0/−1) 0.58 eV below HSE06's conduction-band bottom. Not all of that study's levels are settled.", "At a charge of −2, it has 4 Se at 2.27 Å, where Sn had 4 Se at 2.57 Å. At a charge of −1, with one unpaired electron, it has 4 Se at 2.26 Å, where Sn had 4 Se at 2.57 Å. At a charge of 0, with two unpaired electrons and 46% of the atoms' spin on six Se, it has 4 Se at 2.27 Å, where Sn had 4 Se at 2.57 Å. At a charge of +1, with one unpaired electron and 59% of the atoms' spin on eight Se, it has 4 Se at 2.27 Å, where Sn had 4 Se at 2.57 Å.", "At a charge of +1 and 0 a carrier has a wide orbital, which in so small a cell gains up to 0.18 eV too much by exchange with itself, so it may be bound that much less.", "That near the conduction-band bottom, and at so high a charge, (−1/−2) may not lie in the gap at all, given the error of the correction for the cell's size. Not every starting structure settled in the search for a distortion that traps a hole at a charge of −2, so a lower state at a charge of −1 may have been missed."], "on_the_method": {"known_error": "This sort of defect wasn't checked systematically, but donors' levels deeper than 0.1 eV were 0.4 eV from measured ones on average, and anion vacancies' 0.2 eV."}}, "run_times": {"this_property": ["Our DFT code, r²SCAN DFPT permittivity and Born charges with their ground state (8 atoms, 200 k-points, 600-point k-mesh for the density and further k-points of its own for the field's response): 4.6 min on 4 vCPUs (Intel Xeon Platinum 8375C).", "Our DFT code, RPA@r²SCAN dielectric matrix at one q-point with its ground state (8 atoms, 4 k-points, 804 empty bands, 150 eV screening cutoff): 25 s on 16 vCPUs (Intel Xeon).", "Our DFT code, DD-RSH-CAM single point, 2 runs (8 atoms, 75 k-points): 47 to 83 s each on 16 vCPUs (AMD EPYC).", "Our DFT code, DD-RSH-CAM's screened stand-in single point with band energies, 2 runs (8 atoms, 75 k-points): 35 s (bands at 3 k-points) and 55 s (bands at 1 k-point) on 16 vCPUs.", "Our DFT code, r²SCAN single point, 2 runs (8 atoms): 7 s (75 k-points) and 14 s (200 k-points) on 4 vCPUs (AMD EPYC).", "Our DFT code, r²SCAN single point with band energies, 3 runs (8 atoms, 147 k-points): from 9 s (bands at 3 k-points) to 18 s (bands at 70 k-points) on 4 vCPUs (AMD EPYC), summing to 37 s.", "Our DFT code, HSE06 single point with band energies, 2 runs (8 atoms, 75 k-points): 51 s (bands at 1 k-point) and 80 s (bands at 3 k-points) on 16 vCPUs (AMD EPYC).", "Our DFT code, HSE06 single point (8 atoms, 75 k-points): 19 s on 16 vCPUs (AMD EPYC).", "Our DFT code, r²SCAN single point with band energies (8 atoms, 147 k-points, bands at 4 k-points): 10 s on 4 vCPUs (Intel Xeon 6975P-C).", "Our DFT code, r²SCAN DFPT permittivity and Born charges with their ground state (8 atoms, 75 k-points): 32 min on 4 vCPUs (Intel Xeon Platinum 8124M).", "Our DFT code, r²SCAN DFPT Γ-point phonons with their ground state (8 atoms, 75 k-points): 54 min on 4 vCPUs (Intel Xeon 6975P-C).", "pydefect, finite-size charge corrections, 19 runs: 2 to 3 s each on 4 vCPUs (AMD EPYC), summing to 42 s.", "Its runs, timed or not, include those on the perfect crystal, and the semilocal search for the defect's structures."]}}